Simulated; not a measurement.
{"property": "XPS core-level shifts at a defect", "host": "monoclinic HfO₂", "formula": "HfO2", "space_group": "P2_1/c", "defect": "C on a site of O next to C on a site of O", "symbol": "C_O–C_O(-2)", "charge": -2, "series": ["Core-level shifts of C in monoclinic HfO₂", "Core-level shifts of the host's atoms around a guest on a site of O next to C on a site of O in monoclinic HfO₂"], "method": "Every value is calculated by DFT, and not measured, in the plane-wave PAW program VASP 6.6.1. The cell has 144 sites, on a lattice from r²SCAN in our DFT code, with one mean-value k-point, a cutoff of 410 eV and the PAW files C, Hf_sv_GW and O. The start is the lowest state of this charge in an earlier search of many sites, shapes and spins, in r²SCAN and HSE06. Its relaxation is in the meta-GGA r²SCAN, as a closed shell. That state's bonds, charges and core levels are used to choose at most three atoms, within 5.5 Å of the defect. On that structure, r²SCAN, the screened hybrid HSE06 and the GGA PBEsol give each one's binding energy as the difference of two total energies (ΔSCF), without and with a whole core hole. Its electron leaves the cell, the valence electrons relax, and the atoms and the other core electrons are held. The hole has no spin, and there is no spin–orbit coupling. Such an energy holds a constant of the PAW file, so only its shift is given, from a reference in the same supercell. Our own code aligns each cell with the perfect one by its far atoms' core levels, and takes out the potential of a charged defect's images, as Kumagai and Oba's point charges (Phys. Rev. B 89, 195205) in the crystal's calculated static permittivity. Bader charges are from critic2, with the smooth valence density summed in the whole density's basins, so they can differ from all-electron ones. The warm-ups start from neutral atoms' density, which in a charged cell draws a harmless warning from VASP's mixer (BRMIX).", "definitions": "A positive shift is to a higher binding energy. It's that between two peaks of one sample, with one Fermi level, in the limit of few defects. A defect that moves the Fermi level also moves all the peaks together, which isn't counted. A charged defect's own potential is counted, with no screening by free carriers or by a nearby defect of the other sign. The initial-state part is from the Kohn–Sham core level in the ground state, and the screening part is the rest, which is negative where the electrons screen the hole better than at the reference. The final state is the one that an SCF with a closed shell reached, and there are no satellites, widths or intensities. Few atoms lie beside a dilute defect, so a shift doesn't show that its peak could be seen. A small v is a vacancy.", "lab_check": "This method missed its lab check, whose mark was a mean miss of 25%. On 36 shifts of a host's atom with one or two known bonds changed, r²SCAN's mean miss was 0.63 eV, or 56% of the measured shifts' mean size (59% in HSE06 and 52% in PBEsol). Of the 34 that were measured at 0.3 eV or more, it gave 33 the right sign and 1 almost no shift, but it gave the smaller shift of Si–H in silicon the wrong sign. All are lines of O, C, Si, Ge or As, so no metal's line was checked, and none was measured at a lone defect in a bulk crystal. They are of the same bond at a surface, at an interface or in a film, where its strain, screening and charge differ. Our shift was too large in 13 of the 14 where our defect was charged (mostly O–H), and too small in 15 of the 22 where it was neutral. On 6 shifts between two forms of a guest, mostly in heavily doped or implanted samples, r²SCAN's mean miss was 2.55 eV (89%), with every sign right. Most of that miss is from two shifts in SiO₂ between forms of opposite charge, which it made about 2.5 times too large.", "known_error": "In our tests in r²SCAN, a cell about twice as large moved 35 shifts at 16 charged defects by a mean 0.02 eV (1.5% of their mean size) and at most 0.08, and 12 shifts at 6 neutral ones by a mean 0.04 eV (6%) and at most 0.15, at a deep defect in silicon. A cutoff of 600 eV with harder PAW files for the light elements moved 20 shifts by a mean 0.01 eV (0.7%). Like atoms' core levels in the perfect cells differ by up to 0.04 eV, and mostly by under 0.01, so a shift of under 0.1 eV means little. Searching 61 defects again, with three times the random moves, found a lower state at 7 of their 183 stable charges (4%).", "notes": ["In our tests on a few gas molecules, this PAW file for Hf, with its frozen core, made Hf 4f shifts from the HfO₂ molecule's line about 0.3 eV (19%) larger than all-electron ΔSCF's in PySCF."], "lines": [{"line": "C 1s", "atom": "C1", "which": "the defect's own C", "neighbours_in_r²SCAN": "1 C at 1.55 Å and 4 Hf at 2.11 to 2.25 Å", "Bader_charge_in_r²SCAN_e": -1.43, "against": "the line of C_i(+4) in the same crystal", "shift_eV": {"r²SCAN": -10.77, "HSE06": -10.91, "PBEsol": -10.12}, "agreement_between_methods": "The three methods agree on the sign. They span 0.79 eV, or 7% of their mean size.", "parts_in_r²SCAN_eV": {"initial_state": -9.39, "screening": -1.38}, "alignment_and_images_included_in_r²SCAN_eV": -1.12, "reference_sites_in_r²SCAN": [{"neighbours": "4 O at 1.39 to 1.43 Å and 4 Hf at 2.61 to 2.81 Å", "Bader_charge_e": 2.1}]}, {"line": "C 1s", "atom": "C2", "which": "the defect's own C", "neighbours_in_r²SCAN": "1 C at 1.55 Å and 4 Hf at 2.10 to 2.72 Å", "Bader_charge_in_r²SCAN_e": -1.35, "against": "the line of C_i(+4) in the same crystal", "shift_eV": {"r²SCAN": -10.79, "HSE06": -10.92, "PBEsol": -10.12}, "agreement_between_methods": "The three methods agree on the sign. They span 0.80 eV, or 8% of their mean size.", "parts_in_r²SCAN_eV": {"initial_state": -9.3, "screening": -1.49}, "alignment_and_images_included_in_r²SCAN_eV": -1.12, "reference_sites_in_r²SCAN": [{"neighbours": "4 O at 1.39 to 1.43 Å and 4 Hf at 2.61 to 2.81 Å", "Bader_charge_e": 2.1}]}, {"line": "Hf 4f", "atom": "Hf4", "which": "the Hf whose bonds the defect changes most, or one of several such, which is on or near a site of its own, 2.1 Å from the nearest part of the defect", "neighbours_in_r²SCAN": "5 O at 2.03 to 2.48 Å and 2 C at 2.11 to 2.17 Å", "Bader_charge_in_r²SCAN_e": 2.37, "against": "the line of Hf in the perfect crystal", "shift_eV": {"r²SCAN": -2.05, "HSE06": -2.13, "PBEsol": -1.9}, "agreement_between_methods": "The three methods agree on the sign. They span 0.23 eV, or 11% of their mean size.", "parts_in_r²SCAN_eV": {"initial_state": -1.62, "screening": -0.43}, "alignment_and_images_included_in_r²SCAN_eV": -0.34, "reference_sites_in_r²SCAN": [{"neighbours": "7 O at 2.04 to 2.25 Å", "Bader_charge_e": 2.65}]}], "structure_in_r²SCAN": {"shape": "One C lies 0.46 Å from a 4-fold site of O, with 1 C at 1.55 Å, 4 Hf at 2.11 to 2.25 Å and 1 O at 2.70 Å. One C lies 0.65 Å from a 3-fold site of O, with 1 C at 1.55 Å, 4 Hf at 2.10 to 2.72 Å and 1 O at 2.67 Å. Those two atoms are 1.55 Å apart. The site of O that holds C is of kind 1 of 2, which has 4 Hf at 2.14 to 2.25 Å in the perfect crystal. The site of O that holds C is of kind 2 of 2, which has 3 Hf at 2.04 to 2.14 Å in the perfect crystal.", "largest_force_eV_per_Å": 0.03, "triplet_above_the_closed_shell_at_this_structure_and_k_point_eV": 1.95, "nearest_and_most_shifted_atoms": {"columns": "atom, x, y and z (Å from the defect's middle), Bader charge (e), and initial-state shift (eV; C 1s, Hf 4f and O 1s) from its own site in the perfect crystal, or for one of the defect's own atoms from its reference", "rows": ["C1 0.616 0.284 0.377 -1.43 -9.39", "C2 -0.616 -0.284 -0.377 -1.35 -9.30", "Hf3 -2.547 -1.062 -0.650 +2.41 -0.75", "Hf4 -0.560 -0.849 1.713 +2.37 -1.62", "Hf5 -0.040 1.538 -1.294 +2.43 -1.32", "Hf6 1.594 1.704 1.791 +2.54 -0.45", "Hf7 1.931 -1.186 -0.699 +2.54 -0.64", "O8 0.595 -2.552 0.329 -1.34 -0.71", "O9 0.563 2.972 0.185 -1.35 -0.45", "O10 1.557 0.281 -2.253 -1.36 -0.56", "O11 -2.296 -1.841 1.233 -1.29 -0.24", "O12 0.630 0.239 3.208 -1.35 -0.31", "O13 -1.811 -2.804 -1.416 -1.30 -0.38", "O14 -0.801 0.798 -3.173 -1.31 -0.41", "O15 -1.751 0.686 2.293 -1.29 -0.43", "O16 -1.837 2.477 -1.467 -1.31 -0.27", "O17 3.288 -2.740 -1.439 -1.30 -0.57", "O18 -4.571 -2.365 0.287 -1.35 -0.73", "O19 -4.136 -2.330 -2.414 -1.34 -0.65"]}, "references": {"C_i(+4)": "One C lies between the sites, with 4 O at 1.39 to 1.43 Å and 4 Hf at 2.61 to 2.81 Å. Of the host's other atoms, these have drawn apart: Hf–O from 2.14 to 2.90 Å, O–Hf from 2.16 to 2.97 Å and Hf–O from 2.14 to 2.81 Å."}, "primitive_cell_Å": ["5.1136 0.0000 -0.0068", "0.0000 5.1816 0.0000", "-0.8647 0.0000 5.2237"], "supercell_matrix": [[-1, 2, -1], [1, 2, 1], [2, -1, -1]], "nearest_image_Å": 12.4}, "run_times": ["r²SCAN relaxation in VASP, with core levels and a triplet's single point, 2 runs (144 to 145 atoms): 564 to 1,036 s each on 16 vCPUs (AMD EPYC).", "r²SCAN relaxation of the perfect cell in VASP, with core levels and Bader charges (144 atoms): 341 s on 16 vCPUs (AMD EPYC).", "r²SCAN single point in VASP, and its Bader charges in critic2, 3 runs (144 to 145 atoms): 239 to 274 s each on 16 vCPUs (AMD EPYC).", "r²SCAN single points without a core hole and with each, in VASP, from a semilocal warm-up, 4 runs (144 to 145 atoms): 415 to 1,358 s each on 16 vCPUs (AMD EPYC, Intel Xeon).", "HSE06 single point without a core hole, in VASP, from a semilocal warm-up, 3 runs (144 to 145 atoms): 1,096 to 2,085 s each on 16 vCPUs (AMD EPYC, Intel Xeon).", "HSE06 single point with a core hole, in VASP, from a semilocal warm-up, 7 runs (144 to 145 atoms): 1,170 to 1,752 s each on 16 vCPUs (AMD EPYC, Intel Xeon).", "PBEsol single points without a core hole and with each, in VASP, from a semilocal warm-up, 4 runs (144 to 145 atoms): 272 to 807 s each on 16 vCPUs (AMD EPYC).", "PBEsol single point without a core hole, in VASP, from a semilocal warm-up (144 atoms): 222 s on 16 vCPUs (AMD EPYC)."]}